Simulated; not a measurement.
{"material": "amorphous Al₆₇Zr₂₇Nb₆ oxide", "nominal_atomic_percent": {"Al": 24.86, "Nb": 2.23, "O": 62.89, "Zr": 10.02}, "how_its_cells_were_made": "The learned potential PET-MAD-S 1.6 cooled 6 melts of about 100 atoms (starting temperature 3600 to 3800 K) at 79 to 84 K/ps, with its pressure corrected to DFT's, to 45% of their starting temperature, and then to 300 K in a few ps. VASP, in r²SCAN+rVV10 without spin, then relaxed each glass's atoms and volume at 0 K. Springs kept the hot anions from pairing. So fast a quench leaves more disorder than a real glass has, and the composition may really crystallise or unmix.", "cell": "Number 6 of 6. One cell's values scatter about the glass's.", "atoms_in_the_cell": {"Al": 26, "Nb": 2, "O": 64, "Zr": 10}, "structure": {"method": "A learned potential's quench, last relaxed in r²SCAN+rVV10 by our DFT code.", "cubic_cell_side_angstrom": 10.566, "positions_angstrom": {"Al": [[7.02, 7.6, 1.84], [5.54, 1.64, 3.8], [0.59, 3.03, 9.77], [8.41, 5.19, 5.19], [7.6, 7.63, 5.94], [5.51, 8.17, 9.97], [3.66, 2.66, 10.07], [2.02, 2.64, 7.26], [0.94, 5.59, 6.2], [0.26, 5.62, 9.13], [4.47, 3.54, 5.73], [10.42, 0.41, 5.7], [10.14, 8.29, 4.7], [10.08, 2.25, 3.41], [0.49, 4.59, 3.76], [8.62, 9.66, 8.01], [6.63, 4.79, 7.2], [1.94, 6.79, 3.09], [5.54, 4.91, 9.97], [2.78, 2.9, 2.48], [2.57, 5.4, 0.66], [8.93, 7.99, 10.38], [8.36, 3.66, 9.15], [7.47, 9.81, 3.86], [3.36, 7.9, 5.68], [6.75, 3.07, 1.0]], "Nb": [[5.56, 4.99, 3.0], [9.08, 0.54, 0.41]], "O": [[0.79, 10.5, 0.46], [9.22, 9.62, 4.02], [6.62, 8.81, 5.1], [9.97, 1.78, 9.95], [2.28, 9.29, 8.99], [4.16, 0.99, 9.56], [5.92, 2.9, 2.56], [3.52, 9.65, 6.05], [5.52, 6.91, 2.51], [1.04, 0.32, 4.16], [2.16, 7.05, 6.63], [4.64, 10.55, 3.81], [3.67, 4.54, 9.88], [2.59, 9.82, 2.11], [0.99, 4.51, 0.1], [7.3, 1.34, 0.67], [0.29, 9.11, 6.14], [1.89, 6.49, 9.21], [8.5, 6.79, 2.1], [0.59, 5.69, 2.37], [5.56, 2.95, 10.14], [7.14, 0.9, 4.2], [1.71, 5.68, 4.54], [7.04, 4.88, 8.89], [4.88, 4.48, 7.23], [9.0, 7.05, 5.08], [4.96, 6.58, 9.42], [9.47, 3.84, 2.97], [4.5, 9.04, 0.57], [5.86, 2.59, 5.32], [7.57, 2.3, 8.36], [5.51, 9.46, 8.82], [9.73, 1.05, 2.18], [10.54, 6.39, 7.53], [1.2, 2.97, 3.35], [2.69, 6.95, 1.49], [2.84, 1.99, 0.96], [3.47, 2.25, 6.38], [0.72, 8.1, 3.4], [4.47, 4.8, 4.5], [7.91, 3.85, 6.36], [9.8, 8.71, 8.93], [9.69, 6.41, 10.26], [6.21, 0.64, 7.12], [9.01, 0.28, 6.83], [7.2, 5.04, 3.79], [4.6, 7.4, 6.84], [6.17, 4.89, 1.05], [7.97, 10.36, 9.48], [3.32, 7.76, 3.97], [3.7, 2.21, 3.82], [2.02, 4.44, 7.1], [9.31, 9.24, 1.04], [7.13, 7.82, 0.05], [1.22, 1.28, 6.49], [10.16, 4.75, 5.31], [6.64, 9.19, 2.45], [9.52, 1.83, 5.0], [10.05, 4.02, 8.73], [7.5, 8.49, 7.43], [3.4, 4.46, 1.99], [2.07, 2.49, 9.01], [7.02, 6.06, 6.15], [8.35, 3.73, 0.37]], "Zr": [[6.23, 1.0, 9.23], [9.44, 5.23, 1.44], [2.79, 10.35, 0.05], [4.4, 8.86, 2.62], [7.69, 1.85, 6.09], [3.5, 5.96, 8.01], [5.51, 9.37, 6.85], [2.85, 0.76, 5.02], [0.52, 9.87, 2.38], [0.98, 8.26, 7.95]]}}, "density": {"method": "The volume that VASP's r²SCAN+rVV10 gave after the learned potential's quench.", "known_error": "It was 4% from the measured density (root mean square) in 45 oxide glasses and dense films.", "g_per_cm3": 3.97}, "thermal_conductivity": {"method": "Calculated by the harmonic theory of Allen and Feldman, in r²SCAN+rVV10 without spin, by our plane-wave PAW DFT code. That relaxed the cell's atoms again at its volume, to 0.003 eV/Å, and found its force constants by perturbation theory, at 500 eV and Γ. They were interpolated to 4×4×4 wavevectors, with the long-ranged forces of the Born charges. A mode's diffusivity sums its couplings to the others by the heat flux, and we gave that sum's delta function a Gaussian's standard deviation of 1.4 meV, which is four spacings of the lower half of the modes. The modes have Bose–Einstein statistics, and the structure is frozen at every temperature. Anharmonicity, the long free paths of sound waves, any electrons' heat and a film's interfaces are left out.", "known_error": "It usually reads low, and it failed its check on films. For about 55 bulk oxide glasses at room temperature, it gave a median 0.8 of the measured value, and 0.65 to 1.1 for eight in ten. About a quarter of those were measured as diffusivities, which we multiplied by our own heat capacities. For 19 oxide and nitride films the median was 0.8 too, but that range was 0.5 to 1.6, and it predicted the changes between one laboratory's films no better than assuming none. In–Zn and In–Ga–Zn oxides read 0.45 to 0.75, and no oxide of Hf or Zr could be checked. Other temperatures are nearly unchecked, and the cold values can be much lower still, as Si₃N₄'s was at 100 K.", "at_300_k_w_per_m_k": 1.13, "along_x_y_and_z_at_300_k_w_per_m_k": [1.13, 1.16, 1.11], "by_temperature_w_per_m_k": {"100 K": 0.478, "150 K": 0.719, "200 K": 0.901, "250 K": 1.04, "300 K": 1.13, "400 K": 1.26, "500 K": 1.33, "600 K": 1.38}}, "dielectric_response": {"method": "Perturbation theory in r²SCAN+rVV10 by our DFT code, on a shifted 2×2×2 mesh, with the ions' part from the harmonic modes at Γ. One soft mode can dominate that part in a cell.", "known_error": "These weren't themselves checked against measurements. In 356 oxide cells both constants were a median 2% above those of a method in VASP, whose static constant erred by about 25% against measured oxides. That one was 1.6 to 1.8 times too high for five of nine films with much La or Zr, and only 0.4 to 0.6 of the four highest measured constants, those of Nb₂O₅, SrTa₂O₆, LaLuO₃ and a bismuth borate.", "electronic_dielectric_constant": 3.47, "static_dielectric_constant": 11.8, "mean_born_charges_e": {"Al": 2.89, "Nb": 5.42, "O": -2.08, "Zr": 4.75}}, "run_times": ["r²SCAN+rVV10 relaxation, perturbation theory with a field and Allen–Feldman sums in our DFT code (102 atoms): 426 s on 16 vCPUs (AMD EPYC)."]}